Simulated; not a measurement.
{"material": "amorphous Sb₁₄Se₆₄Te₁₃S₉", "nominal_atomic_percent": {"S": 9.0, "Sb": 14.0, "Se": 64.0, "Te": 13.0}, "how_its_cells_were_made": "A learned potential (a NEP) cooled 6 melts of about 100 atoms (starting temperature 1200 K) at 0.7 K/ps, under 0.3 GPa, and another, PET-MAD, annealed them. VASP, in r²SCAN+rVV10 without spin, then relaxed each glass's atoms and volume at 0 K. The melts were cooled under a load, which was chosen to bring six trial glasses near their measured densities. So fast a quench leaves more disorder than a real glass has, and the composition may really crystallise or unmix.", "cells": 6, "density": {"method": "The volume that VASP's r²SCAN+rVV10 gave after the learned potential's quench.", "known_error": "It was about 4% under the measured density in 32 chalcogenide glasses and films.", "g_per_cm3": 4.64}, "thermal_conductivity": {"method": "Calculated by the harmonic theory of Allen and Feldman, in r²SCAN+rVV10 without spin, by our plane-wave PAW DFT code. That relaxed each cell's atoms again at its volume, to 0.003 eV/Å, and found its force constants by perturbation theory, at 300 eV and Γ. They were interpolated to 4×4×4 wavevectors, with the long-ranged forces of the Born charges. Those forces are left out in cells 1, 2 and 6, where the filled and empty levels at that k-point, which may be a defect's, lie within 0.5 eV, and the levels there are smeared by 0.05 eV. A mode's diffusivity sums its couplings to the others by the heat flux, and we gave that sum's delta function a Gaussian's standard deviation of 0.32 to 0.34 meV, which is four spacings of the lower half of the modes. The modes have Bose–Einstein statistics, and the structure is frozen at every temperature. Anharmonicity, the long free paths of sound waves, any electrons' heat and a film's interfaces are left out.", "known_error": "It usually reads low, and it failed its check on changes. For about 35 chalcogenide glasses and films at room temperature, it gave a median of about 0.75 of the measured value, and 0.6 to 1.15 for eight in ten. Most bulk selenides read about 0.7, as did Ge₂Sb₂Te₅, the best-measured film, while one laboratory's films and two Te-rich glasses mostly read high. It followed the changes among bulk Ge–Ga–Se glasses, but among like tellurides it did worse than assuming none. Other temperatures are unchecked, and many such glasses soften or crystallise below 600 K.", "numerical_tests": "In tests on about ten chalcogenide cells, another k-point moved the value at 300 K by up to 4%, and the recommended 500 eV by about 1% at most. Leaving out the Born charges' forces lowered it by 2 to 6%. VASP's force constants, with our own sum, gave 7% more in one cell. Twice the atoms moved GeSe₂'s by −1 ± 3%.", "cautions": ["Some of these results are doubtful; see the notes after them."], "at_300_k_w_per_m_k": 0.14, "its_standard_error_over_the_cells": 0.002, "by_cell_at_300_k_w_per_m_k": {"1": 0.139, "2": 0.136, "3": 0.138, "4": 0.141, "5": 0.15, "6": 0.136}, "thermal_diffusivity_at_300_k_mm2_per_s": 0.11, "by_temperature_w_per_m_k": {"100 K": 0.131, "150 K": 0.136, "200 K": 0.138, "250 K": 0.139, "300 K": 0.14, "400 K": 0.141, "500 K": 0.141, "600 K": 0.141}, "notes_on_the_results": {"cautions": ["In cells 2 and 3, some interpolated modes away from Γ are imaginary, and are left out."]}}, "minimum_thermal_conductivity": {"method": "Cahill and Pohl's formula, for comparison, with the speeds of sound from Voigt's averages of VASP's r²SCAN+rVV10 elastic constants. For those a learned potential proposed how the ions follow a strain.", "known_error": "It reads high. For about 35 chalcogenides, the value at 300 K was a median 1.3 times the measured one, and 1.1 to 2.1 for eight in ten. Such cells' Young's moduli average about 14% under the measured ones, so the speeds are probably a little low.", "longitudinal_and_transverse_speeds_km_per_s": [2.08, 1.1], "at_300_k_w_per_m_k": 0.24, "at_high_temperature_w_per_m_k": 0.24}, "thermodynamics": {"method": "Our harmonic sums over the same r²SCAN+rVV10 modes of our DFT code, at constant volume.", "known_error": "They weren't checked against measurements. They leave out anharmonicity, expansion, the glass transition and the configurational entropy.", "heat_capacity_j_per_g_k": {"100 K": 0.213, "150 K": 0.246, "200 K": 0.261, "250 K": 0.269, "300 K": 0.274, "400 K": 0.279, "500 K": 0.282, "600 K": 0.283}, "vibrational_entropy_at_300_k_j_per_k_and_mole_of_atoms": 45.0, "zero_point_energy_mev_per_atom": 23.4}, "vibrations": {"method": "Our sums over the same harmonic r²SCAN+rVV10 modes and Allen–Feldman diffusivities of our DFT code, with the cells pooled. A participation ratio is 1 where all atoms share a mode's energy equally.", "known_error": "They weren't checked against measurements. In four cells of various glasses, VASP's wavenumbers agreed within about 5 cm⁻¹ (root mean square). So small a cell describes the lowest band poorly, and overstates a localised mode's participation ratio.", "columns": ["per cent of the modes", "their mean diffusivity in mm²/s", "per cent of the conductivity at 300 K", "their mean participation ratio at Γ", "per cent of the infrared intensity at Γ, by the Born charges of cells 3, 4 and 5"], "by_wavenumber_per_cm": {"0 to 50": [21.4, 0.266, 53.9, 0.46, 5.1], "50 to 100": [28.5, 0.128, 34.3, 0.42, 17.8], "100 to 150": [14.8, 0.051, 7.0, 0.22, 19.5], "150 to 200": [11.7, 0.025, 2.6, 0.1, 24.8], "200 to 250": [13.3, 0.016, 1.9, 0.1, 14.9], "250 to 300": [6.6, 0.005, 0.3, 0.05, 9.8], "300 to 350": [2.9, 0.003, 0.1, 0.02, 6.5], "350 to 400": [0.8, 0.0, 0.0, 0.02, 1.5], "400 to 450": [0.1, 0.0, 0.0, 0.02, 0.1], "450 to 500": [0.1, 0.0, 0.0, 0.02, 0.0]}}, "run_times": ["r²SCAN+rVV10 relaxation, perturbation theory and Allen–Feldman sums in our DFT code, 3 runs (100 atoms): 918 to 1,017 s each on 16 vCPUs (AMD EPYC).", "r²SCAN+rVV10 relaxation, perturbation theory with a field and Allen–Feldman sums in our DFT code, 3 runs (100 atoms): 939 to 1,257 s each on 16 vCPUs (AMD EPYC)."]}